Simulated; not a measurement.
{"formula": "ScNi2Rh", "space_group": "P4/mmm", "property": "orbital make-up of the electronic states", "method": {"name": "r²SCAN, with Löwdin's projections of the states", "program": "our DFT code", "known_error": "In our tests on 61 crystals, our DFT code and VASP agreed within 0.05 eV on a centre and 1 point on a share nine times in ten, but another choice of orbitals often changes a share by 10 to 60% of itself, and typically moves a centre by 0.1 eV, or by 0.3 for an early metal's d and 0.7 for a metal's p."}, "notes": ["Our DFT code projects the states on free atoms' orbitals, made orthogonal by Löwdin's method, and our own script averages over energy, so counts and shares are approximate.", "A shell's centre is the mean energy of the middle 80% of its filled states, over all its element's atoms, and its marks are the means around their 10% and 90% points. Its count includes its share of the bonds, so a formally empty shell has one too.", "Energies are from the Fermi level, and states are counted down to −12 eV, or −17 for Sc 3d. A shell may have gaps between its marks, so its centre is a mean and needn't be a level. Weight in a distant band can pull a mark far out, and the centre too.", "Densities of states are of both spins, and are converged to about 5%, except beside narrow peaks and in dips. Those at the Fermi level are averaged over about 0.1 eV, so beside a steep edge they take in its tail.", "The rest of the states lies in shells that aren't named, such as most elements' outer s, or in no orbital, as between the atoms. Most metals' empty p shells aren't projected on, so their neighbours' counts and shares take in part of that weight.", "The d shell of Sc is wide enough to take in part of the neighbours' states, so its weight in the filled states and at the Fermi level can be too high.", "The remaining notes are on the crystal's structure and ground state.", "r²SCAN can give a metal moments that are too large, or that the real one lacks, and can choose the wrong order."], "structure": {"cell": {"a": 3.722, "c": 3.844}, "sites": [["Sc", "1a", 0, 0, 0], ["Ni", "2e", 0, 0.5, 0.5], ["Rh", "1c", 0.5, 0.5, 0]], "relaxed_in": "r²SCAN", "starting_structure": "a calculated one from the Alexandria database"}, "values": {"filled_shells": {"Sc 3d": {"electrons_per_atom": 2.0, "centre_eV": -2.5, "lower_mark_eV": -4.4, "upper_mark_eV": -0.5}, "Ni 3d": {"electrons_per_atom": 8.8, "centre_eV": -1.79, "lower_mark_eV": -3.4, "upper_mark_eV": -0.7}, "Rh 4d": {"electrons_per_atom": 8.4, "centre_eV": -2.55, "lower_mark_eV": -4.2, "upper_mark_eV": -0.7}}, "states_at_the_fermi_level_per_eV_per_atom": 0.7, "mean_states_per_eV_per_atom_in_ranges_from_the_fermi_level": {"−1.5 to 0 eV": 1.86, "−0.3 to 0 eV": 0.78, "0 to 0.3 eV": 0.59, "0 to 1.5 eV": 0.35}, "shares_at_the_fermi_level_percent": {"Ni 3d": 43, "Rh 4d": 23, "Sc 3d": 13, "the rest": 21}, "states_at_the_fermi_level_per_eV_per_atom_of_its_element": {"Sc 3d": 0.37, "Ni 3d": 0.6, "Rh 4d": 0.66}}, "ground_state": {"method": "r²SCAN", "program": "our DFT code", "energy_above_hull_meV_per_atom": 60, "magnetic_order": "ferromagnetic"}, "notes_on_the_results": {"notes": ["Within 1.5 eV of the Fermi level the density of states, per eV and atom and averaged over about 0.1 eV, is highest (2.83) at −1.25 eV. Within 1.5 eV of the Fermi level it is lowest (0.10) at +1.10 eV."]}, "run_times": {"this_property": ["Our DFT code, r²SCAN single point with density of states (4 atoms, 900 k-points, 5,508-point k-mesh for the density of states, spin-polarised): 66 s on 4 vCPUs (AMD EPYC)."]}}